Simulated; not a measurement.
{"formula": "Na3Rh2USe6", "space_group": "C2/m", "property": "magnetic ground state among collinear orders", "method": {"name": "r²SCAN", "program": "dft", "known_error": "On compounds of Ce, Yb and the actinides in our tests, it told rightly whether a magnet has a net moment or is an antiferromagnet in 29 of 41, and gave moments to 30 of 43 that have no magnetic order. Its competing phases and elements may have used any of our builds. Put on one zero, their energies agreed within 0.13 meV per atom in nine of ten, but about one magnetic run in fifty ended in another state."}, "notes": ["The moments are spins alone, and a site's is that within a sphere whose radius is about 0.4 of its atom's shortest bond.", "A label such as Se2 counts that element's sites, in the structure's order.", "The values with spin–orbit coupling rest on a further run, with no atom moved and the spins started along c. All the others leave it out. A small change in an actinide's spin doesn't show that the coupling matters little.", "A partly filled 5f shell has several states in r²SCAN, and a calculation can end in one that is up to 0.1 eV per atom above the lowest, with another gap and another ranking of the magnetic orders.", "The moments on uranium are the spins alone, without the orbital moment, which opposes the spin and is usually as large or larger. The real moments on uranium, and their order, may be quite different, or they may vanish.", "r²SCAN puts the filled 5f levels of uranium too high and the empty ones too low, which can close a gap.", "r²SCAN can give a metal moments that are too large, or that the real one lacks, and can choose the wrong order."], "caution": "Some of these results are doubtful; see the notes after them.", "values": {"magnetic_order": "antiferromagnetic", "kind_of_order_is_decided_in_this_method": true, "net_moment_μB_per_formula_unit": 0.0, "site_moments_μB": {"Rh": [0.06, -0.06], "U": [2.18, -2.18], "Se2": [0.03, -0.03]}, "with_spin_orbit": {"sizes_of_spin_moments_μB": {"U": 2.02}}, "without_it_on_the_same_k_points": {"sizes_of_spin_moments_μB": {"U": 2.18}}, "list_of_orders": [{"order": "the ground state's order (spins opposed in 2/3 of the U–U pairs at 6.58 Å and none at 7.38 Å)", "energy_meV_per_magnetic_atom": -17.9}, {"order": "spins opposed in 2/3 of the U–U pairs at 6.58 Å and all at 7.38 Å", "energy_meV_per_magnetic_atom": -17.5}, {"order": "parallel spins", "energy_meV_per_magnetic_atom": 0}, {"order": "spins opposed in none of the U–U pairs at 6.58 Å and all at 7.38 Å", "energy_meV_per_magnetic_atom": 1.2}]}, "structure": {"cell": {"a": 6.584, "b": 11.4, "c": 7.377, "beta": 107.55}, "sites": [["Na", "2a", 0, 0, 0], ["Na", "4g", 0, 0.3419, 0], ["Rh", "4h", 0, 0.167, 0.5], ["U", "2d", 0, 0.5, 0.5], ["Se", "4i", 0.2035, 0, 0.7109], ["Se", "8j", 0.245, 0.184, 0.2888]], "relaxed_in": "r²SCAN", "starting_structure": "a calculated one from the Alexandria database"}, "ground_state": {"method": "r²SCAN", "program": "dft", "energy_above_hull_meV_per_atom": 60}, "notes_on_the_results": {"notes": ["By their coarse meshes of k-points, the list's energies can be several meV off.", "Spins are opposed in 2/3 of the U–U pairs at 6.58 Å and in none at 7.38 Å. The spins form alternating (110) layers, 5.5 Å apart. With its spins parallel, the net moment is 2.93 μB per formula unit, which counts the spin outside the spheres too.", "This is the lowest state found from seven collinear starts. The list's distances and energies, per U, are from rougher runs with fewer k-points, on the structure relaxed from parallel spins. With the two compared states relaxed and with the full k-points, this state lies 17.7 meV per U below parallel spins. The list leaves out the state without moments, which lies at +1036.", "The ground state's bands, in r²SCAN, touch or overlap only slightly, and that functional can close a real gap.", "Spin–orbit coupling takes the ground state's density of states at the Fermi level from 0.06 to 0.08 per eV per atom."]}}